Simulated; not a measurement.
{"formula": "FePd6Bi", "space_group": "P4/mmm", "property": "magnetocrystalline anisotropy and orbital moments", "method": {"name": "r²SCAN with spin–orbit coupling, in the projected form, by second variation, summed by tetrahedra", "program": "dft", "known_error": "On 20 ferromagnetic metals in our tests, given their measured structures and orders, it had the measured easy direction for 16 and the anisotropy constant within a factor of two for 10, but another order can reverse its sign. r²SCAN has no unique form for spins that can tilt. On 60 random magnets with small cells, in the DFT code but with smearing, older PAW data and coarser k-meshes, the spin–orbit part in its multicollinear form, which we trust less, differed from the projected form's by a median of 21%, and had the other sign for 6. In the projected form, second variation came within 10% of self-consistent runs for 56 of the 58 of those that had both."}, "notes": ["The anisotropy is for 0 K, and includes the dipolar energy. We haven't tested the orbital moments against measurements.", "An element's sites are numbered as they come in the structure.", "The remaining notes are on the crystal's structure and ground state.", "r²SCAN puts the magnetic metals Cr, Fe and Co too low in energy beside many of their compounds, so one that has been made can seem unstable, most of all where that element is among its competing phases.", "r²SCAN can give a metal moments that are too large, or that the real one lacks, and can choose the wrong order."], "caution": "Some of these results are doubtful; see the notes after them.", "structure": {"cell": {"a": 3.993, "c": 7.934}, "sites": [["Fe", "1a", 0, 0, 0], ["Pd", "1c", 0.5, 0.5, 0], ["Pd", "1d", 0.5, 0.5, 0.5], ["Pd", "4i", 0, 0.5, 0.2317], ["Bi", "1b", 0, 0, 0.5]], "relaxed_in": "r²SCAN", "starting_structure": "a calculated one from the Alexandria database"}, "values": {"anisotropy_constant_MJ_per_m3": -0.37, "anisotropy_energy_meV_per_magnetic_atom": -0.29, "easy_plane_at_right_angles_to": "c", "direction_is_clear_of_the_k_point_error": false, "orbital_moments_μB": {"spins along c": {"Fe": 0.053, "Pd1": 0.023, "Pd3": 0.025}, "spins along [110]": {"Fe": 0.061, "Pd1": 0.032, "Pd3": 0.024}}}, "ground_state": {"method": "r²SCAN", "program": "dft", "energy_above_hull_meV_per_atom": 13, "magnetic_order": "antiferromagnetic"}, "notes_on_the_results": {"notes": ["In the calculated order, spins are parallel out to 5.65 Å, and opposed in all of the Fe–Fe pairs at 7.93 Å and in none at 7.99 Å. The real crystal's pattern can be another.", "Spin–orbit coupling is added to the collinear state by second variation. In r²SCAN the spin moments within atomic spheres are Fe ±3.66, Pd1 ±0.24, Pd3 ±0.18 μB.", "The spins come out lying in the plane at right angles to c. Along c they cost 0.289 meV per magnetic atom more, so K = −0.366 MJ/m³, to within about 0.184 from the k-points and how they are summed. K is too near its error, so which direction is easier isn't settled.", "In meV per magnetic atom, the energy along [110] less that along c is made of +0.101 from spin–orbit coupling in second variation with smearing, −0.290 from removing the smearing and −0.100 from the dipolar fields between the atoms (without a sample's shape). Half the change in each element's spin–orbit energy is Fe −0.152, Pd −0.310, Bi +0.711. That splits what two elements cause together equally between them, and would add up to the first part if second order were exact. Here the shares add up to +0.248, which is far from it, so they are at best a rough guide to which element causes the anisotropy.", "Orbital moments are means over a site's atoms, projected on orthogonalised (Löwdin) atomic orbitals, in second variation, and positive where parallel to the atom's spin.", "The elements' parts nearly cancel, so second variation may be far off a self-consistent result.", "The dipolar part is summed over the spin density of the run without spin–orbit coupling. It leaves out each atom's field on itself, taking an atom to be all the points that lie nearest to it.", "In its projected form, r²SCAN sees the spin density only along the direction that is being tested, so a tilt of the spins away from that direction has no exchange field.", "By the DFT code's own check, second variation's spin–orbit part may be off even in sign, through terms of higher order in the coupling or too coarse a k-mesh.", "The finest k-mesh has 5,400 points. The directions' energies are summed on it by tetrahedra, which have no smearing but converge more slowly with the k-mesh. The density, the spin and orbital moments and the elements' shares have a Gaussian smearing of 0.1 eV. The PAW data and the cutoff, of 561 eV, are the defaults of the DFT code."]}, "run_times": {"this_property": ["r²SCAN single point (16 atoms, 200 k-points, spin-polarised): 42 s on 8 vCPUs (Intel Xeon).", "NumPy and SciPy, dipolar sum over the spin density: 10 s on 8 vCPUs (Intel Xeon).", "r²SCAN single point with force-theorem magnetic anisotropy, continued from the converged state, 2 runs (16 atoms, 200 k-points, spin-polarised): 7.2 min (1,600-point k-mesh for the non-self-consistent bands) and 15 min (5,400-point k-mesh for the non-self-consistent bands) on 8 vCPUs (Intel Xeon).", "Together these used 3.0 vCPU-hours."]}}